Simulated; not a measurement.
{"formula": "Sr2CuZn5", "space_group": "Cmcm", "property": "Bader charges", "method": {"name": "r²SCAN, with Bader's analysis of the density", "program": "our DFT code", "known_error": "In our tests on over 100 crystals, our DFT code's and VASP's mean charges of an element differed by 0.01 e in the median, and by about 0.3 e at most, in perchlorates, where our DFT code's match a calculation with all the electrons."}, "notes": ["Sites are numbered by element in the order of the structure's list, and are given only where an element's atoms differ by 0.05 e or more.", "A Bader charge is not an oxidation state: in a salt it's usually smaller, and in an alloy it also counts how the atoms share the space.", "Our own script averages the atoms' charges, and gives any maximum of the density on a bond between two like atoms of a non-metal or metalloid to those atoms.", "Electrons between the atoms, as in an electride, count as an atom's unless the density has a maximum there."], "structure": {"cell": {"a": 4.501, "b": 16.62, "c": 9.026}, "sites": [["Sr", "4a", 0, 0, 0], ["Sr", "4c", 0, 0.2022, 0.25], ["Cu", "4c", 0, 0.5613, 0.25], ["Zn", "4c", 0, 0.4074, 0.25], ["Zn", "8f", 0, 0.182, 0.6111], ["Zn", "8f", 0, 0.3481, 0.5176]], "relaxed_in": "r²SCAN", "starting_structure": "a calculated one from the Alexandria database"}, "values": {"mean_charges_e": {"Sr": 1.34, "Cu": -0.76, "Zn": -0.38}, "charges_of_unlike_sites_e": {"Sr1": 1.37, "Sr2": 1.31, "Zn1": -0.27, "Zn2": -0.41, "Zn3": -0.42}, "mean_basin_volumes_Å3": {"Sr": 19.5, "Cu": 25.8, "Zn": 20.8}}, "ground_state": {"method": "r²SCAN", "program": "our DFT code", "energy_above_hull_meV_per_atom": 62, "magnetic_order": "none"}, "run_times": {"this_property": ["Our DFT code, r²SCAN single point with Bader charges (16 atoms, 270 k-points): 33 s on 16 vCPUs (Intel Xeon)."]}}